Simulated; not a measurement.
{"compound": "Zn2(C14H25N2Si)2(Me)2", "formula": "C30H56N4Si2Zn2", "g_per_mol": 659.7, "ligands_with_charges_guessed_from_their_bond_lengths": {"C14H25N2Si": "CC(C)C(C)(C)[Si](C)(C)[N-]Cc1ccccn1, bound by 2 N to 2 metal atoms", "Me": "[CH3-], bound by 1 C"}, "crystal": "The start is a measured structure (at 183 K, Koch et al., 2007, doi:10.1107/S1600536807049847; COD 2215881). As it's used here, it's in P2_1/c and is made of molecules, with 2 C30H56N4Si2Zn2 in a primitive cell.", "method": "Plane-wave PAW DFT in VASP 6.6.1, at 520 eV, without spin–orbit coupling. rev-vdW-DF2 relaxed the crystal, with its cell and in its starting symmetry unless a mode at Γ proved clearly unstable, and the free molecule. r²SCAN-D4, r²SCAN+rVV10 and, in all but the dearest crystals, PBE0-D4 are single points on those structures. The compound is taken to stay this crystal and to evaporate whole: melting, other crystal forms, the loss of a ligand and decomposition weren't calculated, so a value doesn't show that it can be sublimed. Each molecule is in a cube that keeps it over 9 Å from its images, with a dipole correction. The crystal's k-mesh is 2×2×1 for its energies, in a primitive cell of 9.2×9.7×18.0 Å, and repeats over at least 10.5 Å for its relaxation. PBE0's exact exchange is cut off at 7 Å in both phases. No other size of molecule was tried in the vapour. Its vibrations weren't calculated, so it has no vapour pressure, and the crystal's stability is untested.", "known_errors": ["In a check against measurements, rev-vdW-DF2 met our marks for enthalpies and temperatures, but missed our mark for changes between like compounds. They're mostly halides, carbonyls, cyclopentadienyls and β-diketonates, with no amide or alkoxide. Some vibrations, single points and gases' shapes were redone after its first scores.", "On 69 measured crystals the enthalpy's mean error was 13% in rev-vdW-DF2, 13% in r²SCAN-D4, 19% in r²SCAN+rVV10 and 11% in PBE0-D4, with biases of +8%, +3%, +17% and +3%. Part of that is the measurements', as two of one compound differ by 13% on average, in the 39 that have several. In rev-vdW-DF2 the change between 92 like pairs was off by 14 kJ/mol (81% of its mean size), with the right sign in 40 of the 53 changes of 10 kJ/mol or more.", "On 29, the kelvins at which a measured pressure is reached were off by 8%, 12%, 8% and 12%, in that order of methods, and the pressures by a mean 1.0, 1.6, 1.0 and 1.7 powers of ten. For the 16 metal-organics, hypothetical packings included, log10 of the calculated pressure over the measured one averaged +1.2, +1.9, +0.1 and +2.4, and 9 M(acac)3's entropies of sublimation were 12 to 20% too high, which r²SCAN+rVV10's high enthalpies offset.", "Hypothetical packings were off by 24% in 25 enthalpies and 15% in 6 temperatures, in rev-vdW-DF2. The worst temperature, ZrBr4's, was off by -44%.", "A second DFT program, our DFT code, repeated 44 early crystals' static energies on the same structures. It differed by a mean 1.5% in r²SCAN+rVV10, but was always lower in rev-vdW-DF2: by 4 to 7% for compounds with carbon, and by up to 18% for halides.", "In small crystals, 680 eV (six tested) or finer grids (five) moved the static energies by 0.6% at most. Another 3 Å on the least vacuum and the mesh's least repeat (eleven) moved them by up to 0.3%, or 2% in SbI3. A larger cell for the vibrations moved six crystals' entropies by up to 1.6%, and their lowest optical modes by up to 7%, but in 39 whose first cell had forces of over 0.04 eV/Å it moved the entropy by up to 6%, and in 17 of those a low mode by 10 to 58%. ", "For a random 30 early molecules of over 35 atoms, a longer search of the gas's shapes, from another seed, gained at most 0.6 kJ/mol (0.3% of the static energy). "], "spin": {"net_unpaired_electrons": "0", "about": "No other spin of the crystal's own molecule was calculated. The monomer's spin was chosen separately."}, "sublimation": [{"change": "Zn2(C14H25N2Si)2(Me)2, crystal → Zn2(C14H25N2Si)2(Me)2, gas", "static_energy_kJ_per_mol": {"rev-vdW-DF2": 204.3, "r²SCAN-D4": 183.0, "r²SCAN+rVV10": 213.2, "PBE0-D4": 170.5, "range": "42.7 kJ/mol, 22% of their mean size"}, "enthalpy_at_298_K_kJ_per_mol_guessed_as_2RT_less": {"rev-vdW-DF2": 199.3, "r²SCAN-D4": 178.1, "r²SCAN+rVV10": 208.2, "PBE0-D4": 165.5, "range": "42.7 kJ/mol, 23% of their mean size"}}, {"change": "1/2 Zn2(C14H25N2Si)2(Me)2, crystal → ZnC15H28N2Si (the monomer), gas", "static_energy_kJ_per_mol": {"rev-vdW-DF2": 140.6, "r²SCAN-D4": 138.2, "r²SCAN+rVV10": 155.9, "PBE0-D4": 133.7, "range": "22.2 kJ/mol, 16% of their mean size"}, "enthalpy_at_298_K_kJ_per_mol_guessed_as_2RT_less": {"rev-vdW-DF2": 135.7, "r²SCAN-D4": 133.2, "r²SCAN+rVV10": 150.9, "PBE0-D4": 128.7, "range": "22.2 kJ/mol, 16% of their mean size"}}], "parts_of_the_first_static_energy_kJ_per_mol": {"parting_the_rigid_molecules_in_rev-vdW-DF2": 220.9, "their_relaxing_in_the_gas_in_rev-vdW-DF2": -16.6, "the_D4_term_of_r²SCAN-D4": 129.4, "the_D4_term_of_PBE0-D4": 203.9}, "in_rev-vdW-DF2": {"mean_bonds_Å": {"measured": {"Zn–N": 2.108, "Zn–C": 1.995}, "relaxed_crystal": {"Zn–N": 2.114, "Zn–C": 1.993}, "gas": {"Zn–N": 2.121, "Zn–C": 1.984}}, "crystal": {"density_g_per_cm3": 1.378, "short_contacts_between_molecules_Å": {"C···H": 2.75, "H···H": 2.26, "C···C": 3.45}, "space_group": "P2_1/c", "hall_symbol": "-P 2ybc", "cell_Å_and_degrees": [9.217, 9.745, 18.604, 90.0, 107.969, 90.0], "fractional_sites": "Zn 0.1473 0.4872 0.4900; Si 0.8975 0.4330 0.3340; N 0.1856 0.6981 0.4821; N 0.9302 0.5379 0.4144; C 0.1959 0.9820 0.4724; C 0.3250 0.9086 0.5138; C 0.0633 0.9106 0.4355; C 0.3147 0.7668 0.5178; C 0.0620 0.7673 0.4405; C 0.4133 0.4375 0.2058; C 0.5449 0.5276 0.3344; C 0.7184 0.3361 0.1954; C 0.7054 0.5904 0.2102; C 0.5605 0.4292 0.2732; C 0.9231 0.6850 0.3969; C 0.0578 0.4704 0.2925; C 0.9116 0.2478 0.3647; C 0.7087 0.4518 0.2506; C 0.3069 0.3590 0.4782; H 0.1999 0.0938 0.4689; H 0.4316 0.9606 0.5433; H 0.9604 0.9648 0.4026; H 0.4119 0.7049 0.5501; H 0.3140 0.4122 0.2246; H 0.4126 0.3674 0.1593; H 0.3950 0.5427 0.1827; H 0.5386 0.6350 0.3150; H 0.6419 0.5199 0.3864; H 0.4395 0.5067 0.3489; H 0.6270 0.3461 0.1408; H 0.7071 0.2339 0.2183; H 0.8267 0.3384 0.1820; H 0.6135 0.5927 0.1554; H 0.8130 0.6090 0.1973; H 0.6868 0.6782 0.2436; H 0.5677 0.3233 0.2962; H 0.8217 0.7344 0.4062; H 0.9100 0.7056 0.3364; H 0.1630 0.4201 0.3275; H 0.0351 0.4342 0.2340; H 0.0825 0.5813 0.2932; H 0.9968 0.2358 0.4207; H 0.9480 0.1844 0.3244; H 0.8023 0.2063 0.3675; H 0.4029 0.4222 0.4732; H 0.2691 0.2946 0.4270; H 0.3538 0.2904 0.5272"}, "gas": {"Zn2(C14H25N2Si)2(Me)2": {"search": "The learned potential OrbMol-v2 relaxed 48 shaken starts, with any groups turned, and no other isomer tried. DFT relaxed the shape that it has in the crystal's start, and the potential's lowest. The second ended lower, by 4.5 kJ/mol.", "ligand_atoms_at_bonding_distance": "Zn has 1 C and 3 N (×2)", "dipole_D": 1.28, "structure_Å": "Zn -1.045 -0.237 0.878; Zn 1.423 -0.167 -0.585; Si 0.983 1.948 2.102; Si -0.763 -1.686 -2.316; N -2.305 1.155 -0.081; N 2.191 -1.703 0.667; N 0.391 1.269 0.596; N -0.252 -1.492 -0.645; C -3.692 3.165 -1.396; C 2.868 -3.770 2.395; C -4.371 2.046 -0.903; C 3.767 -2.725 2.158; C -2.318 3.258 -1.209; C 1.649 -3.772 1.731; C -3.638 1.065 -0.250; C 3.385 -1.711 1.292; C -1.644 2.229 -0.540; C 1.342 -2.728 0.849; C 4.046 4.440 0.299; C 1.747 5.157 0.927; C -4.931 -2.797 -2.481; C -3.553 -2.611 -0.412; C 3.744 1.869 1.665; C 2.967 3.651 3.228; C -2.583 -2.621 -4.200; C -2.051 -4.264 -2.410; C 2.649 3.935 0.700; C -3.601 -2.280 -1.906; C -0.144 2.280 -0.324; C 0.079 -2.756 0.016; C -0.389 3.011 2.869; C 1.300 0.566 3.345; C 0.683 -2.474 -3.255; C -1.086 0.013 -3.069; C 2.652 2.933 1.902; C -2.335 -2.774 -2.681; C -1.697 -1.123 2.528; C 2.624 0.573 -1.982; H -4.234 3.958 -1.914; H 3.124 -4.575 3.087; H -5.450 1.937 -1.020; H 4.742 -2.689 2.645; H -1.755 4.120 -1.575; H 0.924 -4.576 1.882; H -4.113 0.171 0.161; H 4.039 -0.862 1.085; H 3.953 5.188 -0.505; H 4.694 3.636 -0.076; H 4.561 4.931 1.142; H 2.195 5.844 1.664; H 0.746 4.892 1.298; H 1.624 5.722 -0.011; H -5.768 -2.444 -1.857; H -5.115 -2.451 -3.507; H -4.970 -3.899 -2.481; H -2.630 -2.251 0.062; H -4.404 -2.149 0.117; H -3.628 -3.698 -0.243; H 3.616 1.376 0.686; H 3.727 1.098 2.450; H 4.751 2.320 1.683; H 3.943 4.169 3.179; H 3.034 2.933 4.062; H 2.207 4.399 3.499; H -3.326 -3.358 -4.551; H -2.961 -1.619 -4.457; H -1.666 -2.794 -4.785; H -2.921 -4.891 -2.680; H -1.204 -4.617 -3.020; H -1.811 -4.473 -1.356; H 2.266 3.376 -0.174; H -3.622 -1.175 -2.007; H 0.325 2.198 -1.330; H 0.078 3.318 -0.009; H -0.740 -3.115 0.675; H 0.243 -3.584 -0.710; H -1.197 2.336 3.200; H -0.040 3.569 3.752; H -0.837 3.738 2.173; H 0.345 0.170 3.719; H 1.864 0.949 4.211; H 1.865 -0.279 2.926; H 1.552 -1.798 -3.204; H 0.460 -2.650 -4.319; H 0.994 -3.440 -2.825; H -0.281 0.717 -2.813; H -1.102 -0.072 -4.168; H -2.046 0.451 -2.756; H -2.610 -1.716 2.351; H -1.942 -0.380 3.306; H -0.944 -1.804 2.960; H 3.577 0.018 -2.009; H 2.195 0.518 -2.997; H 2.870 1.632 -1.791"}, "ZnC15H28N2Si (the monomer)": {"search": "The learned potential OrbMol-v2 relaxed 40 shaken starts, with its groups turned and its ligands swung about the metal. DFT relaxed the shape that it has in the crystal's start, and the potential's lowest. The second ended lower, by 0.4 kJ/mol. A longer search with the potential, from another seed, then proposed a form. DFT relaxed that, which lowered it by 2.6 kJ/mol.", "net_unpaired_electrons": 0, "ligand_atoms_at_bonding_distance": "Zn has 1 C and 2 N", "dipole_D": 4.92, "structure_Å": "Zn 1.494 0.256 0.745; Si -0.945 -1.752 0.369; N 1.864 1.347 -1.063; N 0.104 -0.531 -0.268; C 1.980 2.509 -3.578; C 2.898 2.877 -2.587; C 1.012 1.557 -3.284; C 2.803 2.272 -1.343; C 0.977 0.987 -2.006; C -0.054 -0.046 -1.613; C 2.581 0.569 2.320; C -2.539 1.447 0.623; C -1.994 0.329 2.783; C -3.411 -2.219 1.665; C -3.563 -1.090 -0.529; C -2.843 0.229 1.508; C -1.111 -3.164 -0.881; C -0.108 -2.475 1.896; C -2.742 -1.147 0.778; H 2.024 2.964 -4.569; H 3.672 3.621 -2.778; H 0.279 1.247 -4.032; H 3.491 2.518 -0.531; H -1.044 0.437 -1.794; H 0.002 -0.858 -2.374; H 3.500 1.127 2.078; H 2.879 -0.380 2.793; H 2.024 1.152 3.070; H -1.494 1.420 0.274; H -2.676 2.374 1.202; H -3.201 1.508 -0.253; H -2.139 -0.524 3.462; H -2.252 1.244 3.339; H -0.921 0.389 2.537; H -2.942 -2.312 2.655; H -3.381 -3.215 1.192; H -4.477 -1.965 1.823; H -3.694 -2.095 -0.959; H -3.107 -0.457 -1.305; H -4.574 -0.686 -0.325; H -3.909 0.314 1.816; H -0.118 -3.610 -1.058; H -1.774 -3.964 -0.517; H -1.504 -2.830 -1.855; H 0.859 -2.917 1.604; H -0.719 -3.279 2.338; H 0.087 -1.732 2.684"}}}, "run_times": ["r²SCAN single point on a molecule, to choose its spin, in VASP (94 atoms): 72 s on 32 vCPUs (AMD EPYC).", "rev-vdW-DF2 relaxation of a crystal and its cell in VASP (188 atoms): 1,253 s on 16 vCPUs (AMD EPYC).", "single points on a crystal, up to r²SCAN+rVV10, in VASP (188 atoms): 799 s on 16 vCPUs (AMD EPYC).", "single points on a crystal, up to PBE0, in VASP (188 atoms): 5,619 s on 16 vCPUs (AMD EPYC).", "rev-vdW-DF2 single point on a molecule in its crystal's shape, in VASP (94 atoms): 150 s on 32 vCPUs (AMD EPYC).", "a search of a molecule's shapes, with the learned potential OrbMol-v2, 3 runs (47 to 94 atoms): 185 to 656 s each on 8 vCPUs (AMD EPYC).", "rev-vdW-DF2 relaxation of a molecule in VASP, 2 runs (94 atoms): 1,036 to 1,606 s each on 32 vCPUs (Intel Xeon).", "single points on a molecule, up to r²SCAN+rVV10, in VASP (94 atoms): 966 s on 32 vCPUs (AMD EPYC).", "single points on a molecule, up to PBE0, in VASP (94 atoms): 1,395 s on 32 vCPUs (AMD EPYC).", "r²SCAN single point on a molecule, to choose its spin, in VASP (47 atoms): 99 s on 16 vCPUs (Intel Xeon).", "rev-vdW-DF2 relaxation of a molecule in VASP, 3 runs (47 atoms): 454 to 1,810 s each on 16 vCPUs (AMD EPYC, Intel Xeon).", "single points on a molecule, up to r²SCAN+rVV10, in VASP (47 atoms): 535 s on 16 vCPUs (Intel Xeon).", "single points on a molecule, up to PBE0, in VASP (47 atoms): 248 s on 16 vCPUs (AMD EPYC)."]}